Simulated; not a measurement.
{"fragment": "CHCHC", "formula": "C3H2", "face": "Ru(0001)", "about": "Part of a network of reactions for the thermal atomic layer deposition of Ru on itself. The slab was cut from the crystal at rev-vdW-DF2's lattice (a = 2.711, c = 4.276 Å), and is 6.4 Å thick, with its lowest 50% of atoms held. In rev-vdW-DF2's tests of this slab with Cl, CO and an adatom, a finer k-mesh than the energies' moved an energy of adsorption by up to 0.01 eV (0.5%), a wider cell (where the site was the same) by 0.01 eV (0.6%), and more held layers by 0.07 eV (3.3%), where the percentages are of those energies' mean size.", "method": "Plane-wave PAW DFT. rev-vdW-DF2 made the structures and vibrations, from starts that learned potentials proposed, and r²SCAN+rVV10, optB88-vdW and RPBE are single points on those structures. optB88-vdW is close kin to rev-vdW-DF2, so their agreement shows little, and RPBE has no dispersion, so it binds large fragments too weakly. A star marks what is adsorbed. Each fragment is alone in its cell on a clean face, where a film that grows is crowded and rough. Energies are electronic, with no zero-point energy unless they say so. The slab is Ru64, with its lowest 32 atoms held, in a cell of 1.02 nm² by 22.5 Å, with a dipole correction. Its k-mesh is 2×2 shifted for structures and 3×3 shifted for energies, which are extrapolated from a Gaussian smearing of 0.2 eV. Each energy had a search for lower electronic states. rev-vdW-DF2's also tested for a magnet, and the other methods have spin only where it found one. Free molecules and solids were relaxed in rev-vdW-DF2 too, in cells and meshes of their own, and each method has one cutoff for them and the slab. Atoms count as bonded within 1.22 times the sum of their covalent radii plus 0.1 Å, and hollows of different stacking aren't told apart. Wavenumbers are with the slab held still, so by the reduced mass the stretch of a bond to one of its atoms is too low, by up to about half where that atom is much the lighter.", "search": "The learned potential PET-MAD relaxed 48 starts, which were made by docking it at random sites. It then tried 32 changes to the lowest. Another learned potential relaxed 96 more starts. DFT relaxed 2 of the proposed structures.", "known_errors": ["Against 9 binding energies of H, O and small molecules on Ru, Rh and Ir, derived from measurements, the mean absolute error was 0.33 eV (29% of the mean size) in rev-vdW-DF2, 0.49 (43%) in r²SCAN+rVV10, 0.33 (29%) in optB88-vdW and 0.29 (25%) in RPBE. In rev-vdW-DF2, all of them were too strong. RPBE's error is mostly that of NH₃ and two alkanes, which it binds too weakly or not at all. In rev-vdW-DF2, 7 differences between them of over 0.2 eV (0.61 on average) were 25% off, and 100% had the right sign. So rev-vdW-DF2 missed our pass mark (0.2 eV and 25%, with differences under 50% off and 85% right in sign). Trends between faces are barely tested. No measured case had a halogen, a precursor or a large ligand, or was on Mo or a compound.", "A random 75 early fragments were searched again, about three times as hard and from another seed. In rev-vdW-DF2 that found a state over 0.1 eV lower (3% of a mean formation energy) in 6 of them, by at most 0.8 eV. The larger ones among them had had about 50 to 65 starts on PET-MAD, where later ones have 112."], "formation_energy_eV": {"reaction": "3 CH4(g) → CHCHC* + 5 H2(g)", "rev-vdW-DF2": 2.56, "r²SCAN+rVV10": 2.81, "optB88-vdW": 2.69, "RPBE": 3.69, "range": "1.13 eV, 38% of their mean size (0.25 eV without RPBE)", "signs": "agree"}, "in_rev-vdW-DF2": {"bonded": "C to 3 Ru; C to 1 Ru; C to 2 Ru", "bonds_to_the_slab_Å": {"C1–Ru(s)": [1.99, 2.0, 2.1], "C2–Ru(s)": [2.21], "C4–Ru(s)": [2.06, 2.24]}, "own_bonds_Å": {"C1–C2": 1.44, "C2–H3": 1.1, "C2–C4": 1.44, "C4–H5": 1.11}, "bader_charge_e": -0.8, "bader_charges_e": {"C1": -0.51, "C2": -0.07, "H3": 0.07, "C4": -0.33, "H5": 0.04}, "work_function_eV": {"clean": 5.3, "with_it": 4.96}, "d_band_centre_of_the_bonded_atoms_when_clean_eV": -1.46, "largest_move_of_a_slab_atom_Å": 0.13, "wavenumbers_cm-1": "194 284 350 436 470 487 632 744 866 1019 1122 1162 1276 2916 3014", "poses_and_their_eV_above_it_on_the_structures_mesh": [["C to 3 Ru; C to 1 Ru; C to 2 Ru", 0.0], ["C to 3 Ru; C to 1 Ru; C to 2 Ru", 0.33]], "structure_Å": "C1 0.00 0.00 1.23; C2 0.33 1.09 2.12; H3 -0.29 1.33 2.98; C4 1.41 1.94 1.70; H5 1.57 2.82 2.36; Ru(s) 1.39 -0.78 0.04; Ru(s) -0.08 1.73 0.04; Ru(s) -1.48 -0.74 0.10; Ru(s) 2.65 1.63 0.09"}, "run_times": ["a search for a fragment's poses with the learned potential PET-MAD (69 atoms): 114 s on 16 vCPUs (AMD EPYC).", "relaxations with a learned potential, and not DFT (69 atoms): 9 s on one shared H100.", "rev-vdW-DF2 relaxation of a slab, 3 runs (64 to 69 atoms): 29 to 59 s each on 16 vCPUs (AMD EPYC).", "rev-vdW-DF2 single point on a slab, with a search for lower electronic states, 3 runs (64 to 69 atoms): 16 to 310 s each on 16 vCPUs (AMD EPYC).", "r²SCAN+rVV10 single point on a slab, with a search for lower electronic states, 2 runs (64 to 69 atoms): 130 to 136 s each on 16 vCPUs (AMD EPYC).", "optB88-vdW single point on a slab, with a search for lower electronic states, 2 runs (64 to 69 atoms): 32 to 53 s each on 16 vCPUs (AMD EPYC).", "RPBE single point on a slab, with a search for lower electronic states, 2 runs (64 to 69 atoms): 24 to 31 s each on 16 vCPUs (AMD EPYC).", "rev-vdW-DF2 force constants of an adsorbate by finite differences in the DFT code (69 atoms): 313 s on 16 vCPUs (AMD EPYC)."]}